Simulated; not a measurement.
{"formula": "Tl3Sr2USe6", "space_group": "C2/m", "property": "magnetic ground state among collinear orders", "method": {"name": "r²SCAN+rVV10", "program": "dft", "known_error": "On compounds of Ce, Yb and the actinides in our tests, it told rightly whether a magnet has a net moment or is an antiferromagnet in 29 of 41, and gave moments to 30 of 43 that have no magnetic order. Its competing phases and elements may have used any of our builds. Put on one zero, their energies agreed within 0.13 meV per atom in nine of ten, but about one magnetic run in fifty ended in another state."}, "notes": ["The moments are spins alone, and a site's is that within a sphere whose radius is about 0.4 of its atom's shortest bond.", "A label such as Se1 counts that element's sites, in the structure's order.", "The values with spin–orbit coupling rest on a further run, with no atom moved and the spins started along c. All the others leave it out. A small change in an actinide's spin doesn't show that the coupling matters little.", "A partly filled 5f shell has several states in r²SCAN, and a calculation can end in one that is up to 0.1 eV per atom above the lowest, with another gap and another ranking of the magnetic orders.", "The moments on uranium are the spins alone, without the orbital moment, which opposes the spin and is usually as large or larger. The real moments on uranium, and their order, may be quite different, or they may vanish.", "r²SCAN puts the filled 5f levels of uranium too high and the empty ones too low, so the real gap may be much wider than r²SCAN's."], "caution": "Some of these results are doubtful; see the notes after them.", "values": {"magnetic_order": "antiferromagnetic", "kind_of_order_is_decided_in_this_method": true, "net_moment_μB_per_formula_unit": 0.0, "site_moments_μB": {"U": [1.38, -1.38], "Se1": [0.05, -0.05], "Se2": [0.05, -0.05]}, "with_spin_orbit": {"sizes_of_spin_moments_μB": {"U": 1.24}}, "without_it_on_the_same_k_points": {"sizes_of_spin_moments_μB": {"U": 1.37}}, "list_of_orders": [{"order": "the ground state's order (spins opposed in half of the U–U pairs at 7.50 Å and none at 7.93 Å)", "energy_meV_per_magnetic_atom": -6.2}, {"order": "spins opposed in none of the U–U pairs at 7.50 Å and all at 7.93 Å", "energy_meV_per_magnetic_atom": -6.1}, {"order": "spins opposed in all of the U–U pairs at 7.50 Å and all at 7.93 Å", "energy_meV_per_magnetic_atom": -3.9}, {"order": "spins opposed in all of the U–U pairs at 7.50 Å and none at 7.93 Å", "energy_meV_per_magnetic_atom": -2.7}, {"order": "parallel spins", "energy_meV_per_magnetic_atom": 0}]}, "structure": {"cell": {"a": 7.541, "b": 12.972, "c": 7.931, "beta": 108.09}, "sites": [["Tl", "2a", 0, 0, 0], ["Tl", "4g", 0, 0.3299, 0], ["Sr", "4h", 0, 0.1656, 0.5], ["U", "2d", 0, 0.5, 0.5], ["Se", "4i", 0.2734, 0, 0.721], ["Se", "8j", 0.2205, 0.35, 0.7107]], "relaxed_in": "r²SCAN+rVV10", "starting_structure": "a calculated one from the Alexandria database"}, "ground_state": {"method": "r²SCAN+rVV10", "program": "dft", "energy_above_hull_meV_per_atom": 0}, "notes_on_the_results": {"notes": ["By their coarse meshes of k-points, the list's energies can be several meV off.", "Spins are opposed in half of the U–U pairs at 7.50 Å and in all at 7.54 Å. The spins form alternating (110) layers, 6.3 Å apart. With its spins parallel, the net moment is 1.00 μB per formula unit, which counts the spin outside the spheres too.", "This is the lowest state found from seven collinear starts. The list's distances and energies, per U, are from rougher runs with fewer k-points, on the structure relaxed from parallel spins. With the full k-points, and relaxed only where that promised a gain, this state lies 4.3 meV per U below parallel spins. Relaxing this order promised next to no gain, so its structure is the one to which the parallel start relaxed. The list leaves out further states, from −2.1 up."]}}